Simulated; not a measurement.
{"formula": "CsSbO(OH)4", "space_group": "P-1", "property": "large polarons", "method": {"name": "r²SCAN, by Fröhlich's model and Feynman's solution of it, from the band masses, the Born charges and the vibrations at Γ", "program": "dft", "known_error": "In our tests on six simple semiconductors and halides, the electrons' coupling lay within 20% of the value that follows from measurements in five (listed by Devreese, arXiv:cond-mat/0004497) and was half of it in CuCl (whose measured phonon we took from memory), and holes, edges of d or f bands and compounds of Pb, Bi or Po weren't tested."}, "notes": ["Spin–orbit coupling is left out. Where an edge is made of the levels of Sb, other than s levels, it can change that carrier's mass severalfold, and the other values change with the mass.", "Masses are in electron masses, at the polar phonons' energy from each band edge, and α is the Fröhlich coupling. The model leaves out short-range forces, which can trap a carrier whatever its α.", "Here k is in the reciprocal vectors of the cell that is given.", "The remaining notes are on the crystal's structure and ground state.", "The gap in r²SCAN is typically 20 to 30% too narrow, by our tests."], "caution": "Some of these results are doubtful; see the notes after them.", "values": {"electron_frohlich_coupling": 3.23, "electron_polaron_binding_meV": 132, "electron_polaron_mass_m_e": 0.98, "hole_frohlich_coupling": 16.8, "hole_polaron_binding_meV": null, "hole_polaron_mass_m_e": null, "mean_longitudinal_polar_phonon_meV": 39}, "structure": {"cell": {"a": 6.514, "b": 6.559, "c": 7.506, "alpha": 90.54, "beta": 109.49, "gamma": 112.58}, "sites": [["Cs", "2i", 0.1684, 0.0159, 0.2868], ["Sb", "2i", 0.4603, 0.6332, 0.1423], ["O", "2i", 0.2212, 0.5579, 0.2667], ["O", "2i", 0.2477, 0.7308, 0.9358], ["O", "2i", 0.3158, 0.3251, 0.9959], ["O", "2i", 0.3321, 0.4541, 0.6331], ["O", "2i", 0.3679, 0.0573, 0.7222], ["H", "2i", 0.0833, 0.6171, 0.8752], ["H", "2i", 0.2792, 0.5216, 0.3956], ["H", "2i", 0.2733, 0.5435, 0.6886], ["H", "2i", 0.3399, 0.9484, 0.8103]], "relaxed_in": "r²SCAN", "starting_structure": "a calculated one from the Materials Project"}, "ground_state": {"method": "r²SCAN", "program": "dft", "energy_above_hull_meV_per_atom": 0, "magnetic_order": "none"}, "notes_on_the_results": {"notes": ["ε∞ is 2.65 and ε₀ is 6.30, and 1/ε∞ − 1/ε₀, as a mean over directions, is 0.218. The longitudinal polar modes that screen most lie between 10 and 102 meV. One mean stands for them only roughly.", "Electrons, at Γ: the conductivity mass is 0.49, and α uses ⟨√m⟩² = 0.49. Summed over the polar modes, α is 3.23, and with a mean phonon of 39 meV the length √(ħ/2mω) is 14.1 Å. The polaron is bound by 132 meV, and its mass is 0.98.", "Holes, at the zone-boundary point k = (0.5, 0, −0.5): the conductivity mass is 11, and α uses ⟨√m⟩² = 13. Summed over the polar modes, α is 16.77, and with a mean phonon of 39 meV the length √(ħ/2mω) is 2.7 Å. The polaron is bound by 1270 meV, and its mass is 29000. With the band's anisotropy, the coupling is taken to add to the polaron's mass as α = 19.70 would in a round band. By direction and band, the masses run from about 5.9 to 31 or more, so one mass stands for them only roughly. The polaron's binding and mass count as no value, since so strongly coupled a carrier may well trap itself and hop, which a large polaron's model doesn't describe."]}, "run_times": {"this_property": ["r²SCAN DFPT Γ-point phonons, permittivity and Born charges with their ground state (22 atoms, 48 k-points, further k-points of its own for the field's response): 63 s on 16 vCPUs (AMD EPYC).", "r²SCAN single point with band energies, 2 runs (22 atoms, 48 k-points, bands at 189 k-points): 10 to 11 s each on 16 vCPUs (AMD EPYC).", "Together these used 22 vCPU-minutes."]}}